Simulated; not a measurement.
{"formula": "K3CuF7", "space_group": "P4/mbm", "property": "plasma frequency and Fermi velocity", "method": {"name": "r²SCAN", "program": "The DFT code and BoltzTraP2 26.3.1", "known_error": "In our tests on 28 metals, its plasma frequencies missed the measured ones by 13% in the median and were mostly too high, most of all in the magnets Fe and FeSn, at 1.7 and 2.6 times the measured."}, "notes": ["BoltzTraP2 interpolated the bands from 258 irreducible k-points. The sums over the Fermi surface are at 300 K, without spin–orbit coupling, averaged over magnetic domains. The plasma frequency is Drude's, unscreened. All electrons are taken to have one mean free path λ, which isn't calculated. Correlations that make electrons heavier are left out.", "These are the figures of the magnetic order that is given, and can change much with that order.", "The remaining notes are on the crystal's structure and ground state.", "Without a U, r²SCAN can turn an insulating oxide or halide with moments into a metal.", "r²SCAN can give a metal moments that are too large, or that the real one lacks, and can choose the wrong order."], "caution": "Some of these results are doubtful; see the notes after them.", "values": {"plasma_frequency_eV": 0.34, "rms_fermi_velocity_1e5_m_per_s": 0.33, "resistivity_times_mean_free_path_1e-16_ohm_m2": 164, "lowest_plasma_frequency_eV": 0.22, "highest_plasma_frequency_eV": 0.39, "resistivity_times_mean_free_path_along_best_axis_1e-16_ohm_m2": 140, "resistivity_times_mean_free_path_along_worst_axis_1e-16_ohm_m2": 250, "spin_polarisation_of_current_percent": -70}, "structure": {"cell": {"a": 7.608, "c": 5.705}, "sites": [["K", "2a", 0, 0, 0], ["K", "4h", 0.1816, 0.6816, 0.5], ["Cu", "2d", 0, 0.5, 0], ["F", "2b", 0, 0, 0.5], ["F", "4g", 0.164, 0.664, 0], ["F", "8k", 0.3803, 0.8803, 0.2341]], "relaxed_in": "r²SCAN", "starting_structure": "a calculated one from the Alexandria database"}, "ground_state": {"method": "r²SCAN", "program": "dft", "energy_above_hull_meV_per_atom": 17, "magnetic_order": "ferrimagnetic", "kind_of_order_is_decided_in_this_method": false}, "notes_on_the_results": {"notes": ["The plasma frequency is 0.39 eV in the ab plane and 0.22 along c, with a root mean square of 0.34.", "The resistivity times λ is 140 × 10⁻¹⁶ Ω m² in the ab plane and 250 along c, with a harmonic mean of 164.", "The mean plasma frequency is 0.13 eV for the majority spin and 0.31 eV for the minority spin, which add in squares. In these sums the two spins have 0.17 and 0.42 states per eV and atom, with root-mean-square velocities of 0.24 and 0.37 × 10⁵ m/s. With one relaxation time, the current's spin polarisation is 70%, in favour of the minority spin.", "A plasma frequency under 0.2 eV may be mostly the k-mesh's noise.", "The remaining notes are on the crystal's structure and ground state.", "The magnetic order is undecided, since the lowest states are too close to rank with confidence.", "The ground state's Fermi level lies about 0.1 eV below a gap of about 0.7 eV, with 2 holes between them for every 22 atoms."]}, "run_times": {"this_property": ["r²SCAN single point with band energies, 5 runs (22 atoms, 300 k-points, spin-polarised): from 39 s (bands at 258 k-points) to 3.6 min (bands at 320 k-points) on 16 vCPUs, summing to 7.7 min.", "BoltzTraP2, band interpolation and Boltzmann transport, 3 runs (22 atoms, 15 bands): from 3 s (47 irreducible k-points) to 4 s (258 irreducible k-points) on 4 vCPUs (AMD EPYC), summing to 11 s.", "Together these used 2.1 vCPU-hours."]}}